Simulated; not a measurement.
{"formula": "ZnS", "space_group": "R3m", "property": "second-order optical susceptibility", "method": {"name": "r²SCAN perturbation theory to third order, for the electrons at low frequency with the ions held", "program": "The DFT code, with our own scripts for the figures over directions", "known_error": "In our tests on 17 crystals with gaps over 1.5 eV in r²SCAN, a main entry was typically 15% from the one measured with infrared light and at worst 3 times it, in NaNO₂, and small entries were far rougher."}, "notes": ["The response has local fields but no excitons, and keeps r²SCAN's own gap, which is about 2.8 eV on its k-mesh, though a mesh can miss the band edges.", "d is half of χ⁽²⁾, in Voigt's notation with x along a and z along c. Symmetry, and Kleinman's at low frequency, gives the entries that aren't listed, and all change sign in the inverted crystal.", "A powder's d is Kurtz and Perry's root mean square over orientations, which ignores phase matching. The largest d is a size, without its sign.", "Miller's ratio is the powder's d over the cube of the mean linear susceptibility.", "The remaining notes are on the crystal's structure and ground state.", "The gap in r²SCAN is typically 20 to 30% too narrow, by our tests."], "caution": "Some of these results are doubtful; see the notes after them.", "structure": {"cell": {"a": 3.807, "c": 46.802}, "sites": [["Zn", "3a", 0, 0, 0], ["Zn", "3a", 0, 0, 0.1334], ["Zn", "3a", 0, 0, 0.2667], ["Zn", "3a", 0, 0, 0.4001], ["Zn", "3a", 0, 0, 0.5335], ["S", "3a", 0, 0, 0.0499], ["S", "3a", 0, 0, 0.1833], ["S", "3a", 0, 0, 0.3166], ["S", "3a", 0, 0, 0.45], ["S", "3a", 0, 0, 0.5834]], "relaxed_in": "r²SCAN", "starting_structure": "a measured one from the Crystallography Open Database"}, "values": {"powder_d_pm_per_V": 5.63, "largest_d_with_pump_and_harmonic_polarised_alike_pm_per_V": 11.3, "light_polarised_for_that_d": "along c", "d_pm_per_V": {"d33": 11.3, "d31": -4.57, "d22": 1.59}, "refractive_indices_for_light_polarised": {"across c": 2.317, "along c": 2.336}, "miller_ratio_pm_per_V": 0.066}, "measured": ["Measured on ZnS (P63mc): refractive index 2.368 (single crystal, at 589 nm, in the basal plane, 298 K, uniaxial crystal).", "Measured on ZnS (phase not stated): refractive index 2.378 (at 589 nm, along c).", "Measured on ZnS (wurtzite, P63mc): refractive index 2.36 (at 589 nm, in the basal plane).", "Measured on ZnS (wurtzite, P63mc): refractive index 2.35 (single crystal, at 671 nm, along c, artificial crystals, microscope).", "Measured on ZnS (phase not stated): refractive index 2.356 (at 589 nm, in the basal plane).", "Measured on ZnS (wurtzite, P63mc): refractive index 2.368 (at 589 nm, along c)."], "ground_state": {"method": "r²SCAN", "program": "dft", "energy_above_hull_meV_per_atom": 0, "magnetic_order": "none"}, "notes_on_the_results": {"notes": ["The k-points, the basis and the real-space grids leave an error of up to about 25% of the largest entry of χ⁽²⁾. That is the program's own bound, whose part from the k-points was 2 to 25 times the true error in our tests."]}, "run_times": {"this_property": ["r²SCAN DFPT Raman tensors and χ⁽²⁾ with their ground state, 2 runs (10 atoms): 8.5 min (128 k-points, 128-point k-mesh for the field's response in a reduced basis) and 37 min (64 k-points, 320-point k-mesh for the field's response in a reduced basis) on 16 vCPUs."]}}